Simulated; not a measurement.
{"material": "amorphous Si₇₂Al₂₃Ge₅ oxide", "family": "silicate glasses and oxynitrides", "design": {"base": "Si", "second": "Ge", "second_percent": 5, "third": "Al", "third_percent": 23, "fourth": null, "fourth_percent": 0, "nitrogen": 0}, "nominal_atomic_percent": {"Al": 7.97, "Ge": 1.73, "O": 65.34, "Si": 24.96}, "method": "One cell of this glass, which learned potentials quenched from the melt and DFT then relaxed. One cell's values scatter about the glass's. Springs kept the hot anions from pairing. So fast a quench leaves more disorder than a real glass has, and the composition may really crystallise or unmix. VASP then calculated the cells in r²SCAN+rVV10 at one k-point, without spin. A cell counts as relaxed if no force is over 0.15 eV/Å. A learned potential proposes how the ions follow a strain or a field, and directions in which it slides are pinned. That can leave one cell's modulus a fifth too high. The moduli are Voigt's averages, an upper bound. Neighbours are counted within 1.32 times the cation's usual distance to its three nearest anions, and their means are over the cations. The mean bond length averages each kind of bond's median. The formation energy is from the elements' crystals and molecules, whose runs had their own cutoff and k-meshes, with no correction. The electrons' responses are plain r²SCAN's. The spectrum is of independent electrons on a finer mesh, with the empty bands raised by HSE06's shift. Tauc's line is fitted where α is 30,000 to 200,000 per cm, and no gap is given where it ends well below the cells' lowest transitions. The index is at 633 nm, from ε∞ in a finite field, with that spectrum's dispersion.", "check_against_measurements": {"summary": "Against measurements on dense films and bulk glasses of oxides and oxynitrides, this method's mean error, and its root-mean-square error in a change, were: density 1% low and 5% (45 cases); Young's modulus 18% low and 21% (29 cases); index 1% high and 3% (34 cases); dielectric constant κ 3% low and 37% (76 cases); Tauc gap 13% low and 23% (31 cases, and 1 with no value). Over amorphous materials of all sorts, they were 1% high and 2% for 50 bond lengths, and 1% high and 13% for 53 coordination numbers. No formation energy or thermal conductivity was compared.", "properties": {"density": {"bar": "met", "least_change_taken_as_resolved": "12%"}, "Young's modulus": {"bar": "missed, with an error in a change of 21% (23% among films), against a bar of 11% and 64% for predicting no change", "least_change_taken_as_resolved": "26%"}, "refractive index": {"bar": "missed, with an error in a change of 4.1% among films, against a bar of 3.5% and 19% for predicting no change", "least_change_taken_as_resolved": "7%"}, "dielectric constant κ": {"bar": "missed, with an error in a change of 37% (45% among films), against a bar of 15% and 90% for predicting no change", "least_change_taken_as_resolved": "57%"}, "Tauc gap": {"bar": "missed, with an error in a change of 23%, against a bar of 9% and 39% for predicting no change", "least_change_taken_as_resolved": "26%"}, "mean bond length": {"bar": "missed, with an error in a change of 2.7% among films, against a bar of 2% and 22% for predicting no change", "least_change_taken_as_resolved": "4%"}, "mean coordination number": {"bar": "missed, with an error in a change of 13% (15% among films), against a bar of 10% and 69% for predicting no change", "least_change_taken_as_resolved": "17%"}}}, "atoms_in_the_cell": {"Al": 8, "Ge": 2, "O": 66, "Si": 25}, "density_g_per_cm3": 2.307, "youngs_modulus_gpa": 73.104, "mean_coordination": 4.029, "mean_bond_length_angstrom": 1.663, "formation_energy_ev_per_atom": -2.911, "bulk_modulus_gpa": 42.057, "shear_modulus_gpa": 30.201, "failures": [], "structure_from_the_learned_potential": {"cubic_cell_side_angstrom": 11.537, "positions_angstrom": {"Al": [[0.942, 0.674, 2.607], [1.735, 6.828, 8.535], [2.521, 9.043, 9.979], [10.592, 8.678, 4.262], [2.426, 3.663, 9.556], [3.854, 9.753, 5.291], [1.557, 7.856, 4.669], [6.851, 5.246, 7.76]], "Ge": [[6.186, 6.95, 5.459], [4.687, 8.599, 7.917]], "O": [[3.571, 8.966, 11.317], [4.087, 1.91, 5.355], [7.414, 8.148, 6.046], [9.003, 9.844, 1.327], [11.466, 7.63, 5.417], [10.757, 4.144, 0.949], [2.51, 1.715, 3.207], [7.798, 1.457, 7.334], [8.507, 3.342, 5.435], [5.154, 1.379, 0.109], [9.692, 7.626, 3.318], [0.529, 6.254, 7.459], [0.036, 1.837, 1.75], [10.034, 2.861, 7.572], [0.654, 8.838, 3.41], [5.123, 1.326, 2.848], [5.213, 8.96, 4.525], [10.118, 3.413, 3.45], [2.69, 5.304, 8.807], [9.143, 0.261, 3.132], [0.797, 8.35, 0.815], [4.154, 10.224, 7.154], [8.791, 2.015, 9.704], [3.04, 3.196, 7.646], [9.934, 10.074, 4.921], [2.505, 8.81, 5.668], [4.94, 6.296, 4.335], [7.361, 11.302, 9.451], [1.047, 7.978, 9.833], [5.425, 8.47, 1.819], [10.327, 5.267, 5.466], [3.283, 5.331, 6.184], [7.024, 7.422, 3.585], [10.142, 4.312, 9.895], [7.237, 6.84, 8.377], [10.071, 8.134, 11.09], [3.788, 2.952, 10.224], [4.912, 7.44, 6.713], [4.214, 0.56, 9.171], [6.2, 2.109, 9.352], [7.169, 10.013, 3.188], [8.239, 7.234, 1.279], [2.245, 10.464, 9.063], [1.291, 10.817, 1.664], [0.131, 0.315, 4.06], [0.189, 6.028, 11.079], [5.713, 9.252, 9.131], [1.023, 3.63, 10.479], [2.247, 6.425, 4.071], [6.904, 5.479, 6.021], [1.693, 2.827, 5.4], [2.486, 0.757, 7.126], [1.004, 3.917, 2.95], [7.116, 0.277, 1.392], [3.195, 7.966, 8.68], [9.622, 7.164, 7.213], [3.438, 4.148, 3.851], [9.74, 1.047, 5.641], [4.556, 10.814, 1.401], [7.607, 9.011, 10.858], [3.608, 11.135, 4.3], [8.31, 9.193, 8.29], [8.472, 5.331, 3.453], [2.929, 8.877, 2.282], [7.971, 4.166, 8.439], [5.196, 4.767, 8.106]], "Si": [[8.152, 10.895, 2.251], [10.133, 0.057, 4.445], [8.404, 6.84, 2.872], [3.737, 4.756, 7.583], [2.811, 2.144, 6.364], [9.254, 3.389, 8.926], [11.287, 4.463, 10.999], [3.525, 5.619, 4.575], [11.186, 3.293, 2.252], [10.838, 6.482, 6.426], [5.522, 0.567, 1.433], [7.542, 1.3, 8.945], [2.111, 3.244, 3.858], [3.945, 1.087, 3.925], [4.834, 1.757, 10.109], [1.383, 9.272, 2.01], [4.13, 9.268, 1.251], [7.279, 9.689, 9.423], [0.049, 7.614, 11.14], [3.256, 11.299, 8.164], [8.719, 8.534, 0.389], [8.146, 7.794, 7.463], [9.325, 4.379, 4.489], [9.004, 2.186, 6.478], [6.149, 8.783, 3.241]]}}, "structure_relaxed_by_dft": {"cubic_cell_side_angstrom": 11.51, "positions_angstrom": {"Al": [[0.959, 0.671, 2.601], [1.736, 6.814, 8.51], [2.516, 9.017, 9.956], [10.571, 8.645, 4.252], [2.414, 3.66, 9.528], [3.84, 9.739, 5.279], [1.552, 7.839, 4.658], [6.836, 5.244, 7.733]], "Ge": [[6.181, 6.945, 5.435], [4.68, 8.574, 7.888]], "O": [[3.568, 8.944, 11.292], [4.065, 1.922, 5.343], [7.385, 8.166, 6.042], [8.987, 9.81, 1.333], [11.443, 7.592, 5.396], [10.7, 4.123, 0.949], [2.5, 1.714, 3.191], [7.794, 1.429, 7.331], [8.477, 3.319, 5.439], [5.144, 1.371, 0.097], [9.673, 7.598, 3.302], [0.525, 6.224, 7.449], [0.029, 1.819, 1.75], [10.016, 2.852, 7.57], [0.651, 8.817, 3.403], [5.112, 1.336, 2.836], [5.198, 8.935, 4.522], [10.085, 3.386, 3.454], [2.685, 5.297, 8.782], [9.151, 0.26, 3.127], [0.797, 8.329, 0.819], [4.149, 10.207, 7.126], [8.77, 2.024, 9.7], [3.014, 3.192, 7.628], [9.92, 10.041, 4.918], [2.496, 8.791, 5.662], [4.941, 6.261, 4.317], [7.333, 11.287, 9.47], [1.046, 7.946, 9.812], [5.432, 8.446, 1.812], [10.294, 5.241, 5.461], [3.248, 5.321, 6.151], [7.017, 7.412, 3.592], [10.11, 4.334, 9.874], [7.216, 6.837, 8.364], [10.046, 8.107, 11.062], [3.775, 2.959, 10.198], [4.899, 7.397, 6.698], [4.202, 0.57, 9.133], [6.183, 2.122, 9.319], [7.16, 10.003, 3.193], [8.212, 7.204, 1.272], [2.241, 10.433, 9.039], [1.304, 10.794, 1.653], [0.165, 0.3, 4.064], [0.201, 6.007, 11.092], [5.697, 9.242, 9.103], [1.009, 3.61, 10.452], [2.246, 6.424, 4.03], [6.94, 5.49, 5.998], [1.666, 2.826, 5.378], [2.462, 0.748, 7.096], [0.985, 3.917, 2.931], [7.114, 0.287, 1.391], [3.187, 7.942, 8.657], [9.596, 7.158, 7.187], [3.427, 4.135, 3.827], [9.738, 1.043, 5.633], [4.56, 10.788, 1.409], [7.575, 8.986, 10.844], [3.596, 11.115, 4.285], [8.297, 9.191, 8.283], [8.445, 5.307, 3.447], [2.935, 8.853, 2.288], [7.954, 4.165, 8.409], [5.187, 4.745, 8.042]], "Si": [[8.147, 10.877, 2.25], [10.136, 0.049, 4.444], [8.381, 6.812, 2.863], [3.719, 4.749, 7.547], [2.781, 2.141, 6.348], [9.231, 3.394, 8.916], [11.255, 4.451, 10.982], [3.514, 5.607, 4.545], [11.141, 3.274, 2.248], [10.811, 6.459, 6.415], [5.517, 0.575, 1.427], [7.523, 1.3, 8.943], [2.094, 3.242, 3.837], [3.937, 1.095, 3.914], [4.819, 1.763, 10.078], [1.389, 9.25, 2.01], [4.132, 9.243, 1.249], [7.257, 9.676, 9.413], [0.054, 7.591, 11.118], [3.243, 11.273, 8.134], [8.695, 8.505, 0.387], [8.125, 7.795, 7.451], [9.289, 4.357, 4.491], [8.991, 2.168, 6.476], [6.14, 8.772, 3.239]]}}, "run_times": ["melt and quench on the learned potential PET-MAD-S 1.6 (with VASP's single points, to correct its pressure), 6 runs (98 to 101 atoms): 7,465 to 9,747 s each on 4 vCPUs (AMD EPYC).", "r²SCAN+rVV10 relaxation in VASP, 6 runs (98 to 101 atoms): 456 to 2,684 s each on 16 vCPUs (AMD EPYC, Intel Xeon).", "r²SCAN response to a field in VASP, 4 runs (98 to 101 atoms): 985 to 1,857 s each on 16 vCPUs (AMD EPYC, Intel Xeon).", "r²SCAN response to a field in VASP (again, by damped steps, as the Born charges had missed their sum rule), 3 runs (98 to 101 atoms): 1,079 to 2,150 s each on 16 vCPUs (AMD EPYC, Intel Xeon).", "r²SCAN+rVV10 force constants in VASP, 4 runs (98 to 101 atoms): 909 to 1,466 s each on 16 vCPUs (AMD EPYC).", "r²SCAN+rVV10 elastic constants in VASP, 6 runs (98 to 101 atoms): 1,440 to 21,163 s each on 16 vCPUs (AMD EPYC, Intel Xeon).", "HSE06 levels in VASP, 4 runs (98 to 101 atoms): 104 to 380 s each on 16 vCPUs (AMD EPYC, Intel Xeon).", "r²SCAN optical spectrum in VASP, 4 runs (98 to 101 atoms): 369 to 807 s each on 16 vCPUs (AMD EPYC, Intel Xeon)."]}